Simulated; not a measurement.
{"formula": "PtSi3P2", "space_group": "P1", "property": "point defect", "of": {"defect": "N on P's site", "site": ["P", "1a", 0.9427, 0.5554, 0.6046]}, "method": {"name": "HSE06 supercell at one k-point, with the atoms held where r²SCAN left them after a search in PBEsol, and corrected for its size", "program": "VASP 6.6.1, with our DFT code for the band gap and the permittivities, and pydefect 0.10.1 for the correction"}, "notes": ["An electron that might trap itself beside it wasn't sought. Only the nearest neighbours are listed, so longer bonds may be left out."], "structure": {"cell": {"a": 4.868, "b": 5.502, "c": 8.104, "alpha": 91.51, "beta": 93.48, "gamma": 108.03}, "sites": [["Pt", "1a", 0, 0, 0], ["Pt", "1a", 0.1471, 0.283, 0.442], ["Si", "1a", 0.2045, 0.7375, 0.8379], ["Si", "1a", 0.3245, 0.0389, 0.2457], ["Si", "1a", 0.5012, 0.3092, 0.6743], ["Si", "1a", 0.7083, 0.6155, 0.1107], ["Si", "1a", 0.8134, 0.2471, 0.1961], ["Si", "1a", 0.8156, 0.8932, 0.5152], ["P", "1a", 0.339, 0.403, 0.9203], ["P", "1a", 0.4431, 0.682, 0.3273], ["P", "1a", 0.6423, 0.9778, 0.7593], ["P", "1a", 0.9427, 0.5554, 0.6046]], "relaxed_in": "r²SCAN", "starting_structure": "a calculated one from the Materials Project"}, "values": {"host_band_gap_eV": 1.02, "stable_charges": [0], "transition_levels": []}, "ground_state": {"method": "r²SCAN", "program": "our DFT code", "energy_above_hull_meV_per_atom": 0, "magnetic_order": "none"}, "notes_on_the_results": {"notes": ["Charges from +2 to −2 were calculated, in a supercell of 48 atoms whose images lie 9.7 Å apart. There, at one mean-value k-point, away from Γ, VASP relaxed 19 defect structures with PBEsol, and then, with r²SCAN, the best at each charge that the defect held. A relaxation stops, often at its first step in the second functional, once it is predicted to gain under 4 meV more in the first or 8 meV in the second, and that gain is counted. One that runs out of steps may have up to 50 meV left. The size correction (after Kumagai and Oba) uses a static permittivity of 17.3 to 18.7 by axis. Of three sites it is on the one that is lowest at a charge of 0, by 0.09 and 0.91 eV in PBEsol. Its other charges were started only there, and on another site its levels may differ. Of the four sites that P has, only three were calculated.", "VASP then ran HSE06 on one of the defect's structures and on the perfect cell, with the atoms held. Those are the states that were stable in r²SCAN or might become so, and the hybrid hasn't tested any other charge. The valence-band top is the perfect cell's highest level, moved by r²SCAN's step from its k-point to the true top, and the gap of 1.0 eV is HSE06's by our DFT code. These values leave out spin–orbit coupling, which narrows the ground state's gap by 0.02 eV.", "The defect is neutral at every Fermi level, with no level found in the gap. No positive state was found to be stable in the gap. No negative state was found to be stable in the gap.", "Counting from the valence-band top, the study from r²SCAN's energies, in the same gap, has no level in the gap.", "At a charge of 0, it has 3 Si at 1.82 Å, where P had 3 Si at 2.24 to 2.27 Å and 1 Pt at 2.44 Å (of which 1 Pt is now 3.03 Å away), and lies 0.5 Å off the site.", "The remaining notes are on the crystal's structure and ground state.", "At its size, the gap in r²SCAN is typically 20 to 40% too narrow, by our tests, and can be under half the real one."], "on_the_method": {"known_error": "This sort of defect wasn't checked systematically, but donors' levels deeper than 0.1 eV were 0.3 eV from measured ones on average, and anion vacancies' 0.5 eV."}}, "run_times": {"this_property": ["Our DFT code, r²SCAN single point (12 atoms, 48 k-points): 16 s on 4 vCPUs (AMD EPYC).", "Our DFT code, HSE06 single point with band energies (12 atoms, 80 k-points, bands at 7 k-points): 3.8 min on 16 vCPUs (AMD EPYC).", "Our DFT code, r²SCAN single point with band energies (12 atoms, 96 k-points, bands at 4 k-points): 19 s on 4 vCPUs (AMD EPYC).", "Our DFT code, r²SCAN DFPT Γ-point phonons, permittivity and Born charges with their ground state (12 atoms, 120 k-points, further k-points of its own for the field's response): 2.0 min on 16 vCPUs (AMD EPYC).", "pydefect, finite-size charge corrections, 16 runs: 2 s each on 4 vCPUs (AMD EPYC), summing to 32 s.", "Its runs, timed or not, include those on the perfect crystal, and the semilocal search for the defect's structures."]}}